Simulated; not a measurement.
{"formula": "C4H12N2O8P2Zn2", "space_group": "P-1", "property": "effective masses", "method": {"name": "r²SCAN+rVV10 without spin–orbit coupling or phonons, as the bare bands' conductivity masses, averaged over each edge's carriers at 300 K", "program": "The DFT code and BoltzTraP2 26.3.1", "known_error": "We have no test on bands as narrow as its holes', whose masses depend strongly on the functional, and whose real carriers often hop as small polarons, while in our tests the electrons' masses of 12 semiconductors were 8% off HSE06's."}, "notes": ["A carrier's mass is the harmonic mean over directions.", "The distance to the next band is the least at one k-point, among the states within 0.1 eV of the edge.", "A density-of-states mass gives the effective density of states at 300 K, and can lie under the conductivity mass where a band isn't parabolic.", "Values are capped at 50 mₑ. A heavier mass is only rough, and the interpolation's noise can make it far too light.", "The remaining notes are on the crystal's structure and ground state.", "The gap in r²SCAN+rVV10 is typically 20 to 30% too narrow, by our tests."], "values": {"electron_mass_mₑ": 0.79, "electron_masses_by_direction_mₑ": {"at 4° from [101]": 0.58, "at 26° from the normal to the bc plane": 0.69, "at 9° from the normal to the ac plane": 1.7}, "electron_mass_within_layers_mₑ": 0.63, "electron_density_of_states_mass_mₑ": 0.83, "effective_density_of_conduction_states_at_300_K_per_cm3": 1.9e+19, "conduction_bottom_at": "Γ", "distance_to_the_next_conduction_band_eV": 1.17, "hole_mass_mₑ": 23, "hole_masses_by_direction_mₑ": {"along c": 9.2, "at 20° from [110]": "over 50", "at 28° from the normal to the bc plane": "over 50"}, "hole_mass_within_layers_mₑ": 17, "hole_density_of_states_mass_mₑ": 14, "effective_density_of_valence_states_at_300_K_per_cm3": 1.3e+21, "valence_top_at": "Γ", "distance_to_the_next_valence_band_eV": 0.05}, "structure": {"cell": {"a": 5.033, "b": 10.618, "c": 10.592, "alpha": 67.48, "beta": 87.39, "gamma": 80.58}, "sites": [["N", "2i", 0.1575, 0.3768, 0.0886], ["N", "2i", 0.1438, 0.409, 0.6225], ["H", "2i", 0.0002, 0.3315, 0.1511], ["H", "2i", -0.0152, 0.3755, 0.6854], ["H", "2i", 0.0925, 0.2932, 0.9441], ["H", "2i", 0.1326, 0.2532, 0.5458], ["H", "2i", 0.1472, 0.5904, 0.6614], ["H", "2i", 0.2216, 0.4921, 0.204], ["H", "2i", 0.265, 0.4374, 0.8825], ["H", "2i", 0.3083, 0.3879, 0.4444], ["H", "2i", 0.2986, 0.5897, 0.5086], ["H", "2i", 0.3384, 0.314, 0.1252], ["H", "2i", 0.3264, 0.5584, 0.0341], ["H", "2i", 0.3308, 0.3636, 0.6774], ["Zn", "2i", 0.2142, 0.9873, 0.3595], ["Zn", "2i", 0.2883, 0.9966, 0.8586], ["C", "2i", 0.0996, 0.3944, 0.946], ["C", "2i", 0.1297, 0.3644, 0.5061], ["C", "2i", 0.1275, 0.5616, 0.5745], ["C", "2i", 0.1671, 0.5114, 0.0995], ["P", "2i", 0.2828, 0.8188, 0.1635], ["P", "2i", 0.3362, 0.8314, 0.6724], ["O", "2i", 0.0262, 0.1524, 0.8452], ["O", "2i", 0.165, 0.9533, 0.7064], ["O", "2i", 0.2341, 0.8414, 0.5343], ["O", "2i", 0.302, 0.6938, 0.7851], ["O", "2i", 0.3702, 0.6704, 0.2629], ["O", "2i", 0.4042, 0.8423, 0.0218], ["O", "2i", 0.3833, 0.9219, 0.2179], ["O", "2i", 0.3667, 0.1496, 0.3312]], "relaxed_in": "r²SCAN+rVV10", "starting_structure": "a measured one from the Crystallography Open Database"}, "ground_state": {"method": "r²SCAN+rVV10", "program": "dft", "energy_above_hull_meV_per_atom": 82, "magnetic_order": "none"}, "notes_on_the_results": {"notes": ["Holes, whose edge lies at Γ: 9.16 mₑ along c, 78 at 20° from [110] and 140 at 28° from the normal to the bc plane, with a harmonic mean of 23.3. Within the layers the mass runs from 9.16 mₑ along c to 110 at 3° from a, with a harmonic mean of 16.9, or 15.5 with the heavier counted as 50. Their density-of-states mass, with all bands and valleys, is 14.2 mₑ. At the edge's own wavevector, the next band lies 0.14 eV lower. Among the states within 0.1 eV of the edge, that vertical distance falls to about 0.05 eV."]}, "run_times": {"this_property": ["r²SCAN+rVV10 single point with band energies, 5 runs (60 atoms, 24 k-points): from 26 s (bands at 58 k-points) to 62 s (bands at 320 k-points) on 16 vCPUs (AMD EPYC), summing to 3.7 min.", "BoltzTraP2, band interpolation and Boltzmann transport (60 atoms, 9 bands, 573 irreducible k-points): 8 s on 4 vCPUs (AMD EPYC).", "Together these used 59 vCPU-minutes."]}}